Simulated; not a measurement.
{"formula": "K3TaPo3Se", "space_group": "R3m", "property": "spin–orbit splittings at the band edges", "method": {"name": "r²SCAN with spin–orbit coupling", "program": "dft", "known_error": "In our tests on 11 semiconductors with no atom heavier than tellurium, r²SCAN's split-off energies were typically 5% under the measured ones (in Carrier and Wei, arXiv:cond-mat/0403409), while its gaps are usually too narrow, and its spin splittings have had only one test against measurement (Sakano et al., arXiv:1205.3005)."}, "notes": ["The bands, and so the gap, were made self-consistent with spin–orbit coupling, with no atom moved.", "Coordinates of k are in the reciprocal axes of the conventional cell.", "The remaining notes are on the crystal's structure and ground state.", "One compound that might be among its lowest competing phases, Ta₂₁Po₁₃ (structure by analogy, space group P6mm, with 136 atoms in its primitive cell), went uncalculated, so the energy above the hull may be too low.", "Nearly all the compounds of Po from which the hull is built are copies of like elements' compounds, so a missing competing phase is likelier than usual.", "Without spin–orbit coupling, the gap in r²SCAN+rVV10 of a compound of Pb, Bi or Po can be far wider than the real one, as it is in PbTe and Bi₂Te₃.", "With spin–orbit coupling a gap in r²SCAN+rVV10 is usually too narrow, so it needn't be nearer the real one than the gap without."], "structure": {"cell": {"a": 12.155, "c": 7.19}, "sites": [["K", "9b", 0.1526, 0.8474, 0], ["Ta", "3a", 0, 0, 0.6299], ["Po", "9b", 0.1228, 0.8772, 0.5095], ["Se", "3a", 0, 0, 0.959]], "relaxed_in": "r²SCAN+rVV10", "starting_structure": "a guess, made by putting other elements into another crystal's structure, with its cell estimated from like compounds, by learned potentials and a fit to DFT's volumes"}, "values": {"r²SCAN_gap_without_the_coupling_eV": 1.26, "r²SCAN_gap_with_the_coupling_eV": 0.88, "valence_top_at": "near k = (0.01, 0.99, 0.5)", "conduction_bottom_at": "near k = (0.01, 0.99, 0.5)", "valence_spin_splitting_meV": 1, "valence_spin_splitting_coefficient_α_eV_Å": 0.06, "conduction_spin_splitting_meV": 0, "conduction_spin_splitting_coefficient_α_eV_Å": "under 0.05"}, "ground_state": {"method": "r²SCAN+rVV10", "program": "dft", "energy_above_hull_meV_per_atom": 28, "magnetic_order": "none"}, "notes_on_the_results": {"notes": ["Without the coupling, neither edge is a threefold level that lies clear of the other bands, so no split-off energy is given.", "Spins at the valence edge: the band's two branches lie within 1 meV of each other. Near the zone-boundary point k = (0, 1, 0.5) they part by 2αk, with a linear coefficient α of 0.06 eV Å across [0 0 1] and next to nothing along it. The spins circle round the point at right angles to k, in Rashba's pattern. Their component along any one axis makes up at most 50% of their squared length, with each direction of k weighted by its splitting squared. Rashba's pattern makes up 100% of the spins' squared length, with the same weights.", "Spins at the conduction edge: the band's two branches lie within 1 meV of each other. Near the zone-boundary point k = (0, 1, 0.5) they have no splitting that is linear in k, or one with a coefficient under 0.05 eV Å. The fit gives about 0.034, which is too small to be resolved here."]}, "run_times": {"this_property": ["r²SCAN single point, 2 runs (8 atoms): 15 s (32 k-points) and 24 s (135 k-points) on 4 vCPUs (Intel Xeon).", "r²SCAN single point with band energies, 2 runs (8 atoms, 32 k-points): 16 s (bands at 3 k-points) and 25 s (bands at 33 k-points) on 4 vCPUs (Intel Xeon).", "r²SCAN+SOC single point with band energies (8 atoms, 32 k-points, with a search for the band edges over many further k-points): 2.4 min on 16 vCPUs (Intel Xeon).", "Together these used 43 vCPU-minutes."]}}